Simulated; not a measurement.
{"formula": "NdNi4Cd", "space_group": "F-43m", "property": "surface energy and work function", "of": {"face": "(1 0 0)", "termination": "half a plane of Nd, with 2 Ni at 0.87 Å beneath it as cut"}, "method": {"name": "r²SCAN on a slab", "program": "our DFT code", "known_error": "In our r²SCAN tests on four faces of Fe and Ni, work functions were 0.25 to 1.0 eV too low, and Fe's mean surface energy matched measurement; other magnets' are untested."}, "notes": ["The slab was started in the crystal's magnetic order, and no other was tried at the face.", "The surface stress is rough: in our test on one face of a metal, it went from 0.8 to 1.9 N/m with the mesh and the thickness.", "The cut leaves half of one plane on each side, and a face that ends in a whole plane can have very different values.", "The cut breaks 24.1 Nd–Ni (2.93 Å), 16.0 Ni–Cd (2.92 Å), 16.0 Ni–Ni (2.46 Å) and 8.0 Nd–Cd (3.06 Å) bonds per nm², for the two new faces together.", "The slab is bare and stoichiometric. A learned potential (PET-OMat) chose its cut and starting positions, from which r²SCAN relaxed it. A reconstruction may have been missed, and no other thickness was tried.", "The remaining notes are on the crystal's structure and ground state.", "Nd is calculated as trivalent, with its 4f electrons held in the core, so their moment and levels are left out. Its PAW file is pslibrary's, regenerated with an added f projector that was set by agreement with VASP."], "caution": "The crystal's structure or ground state is in some doubt; see the notes after the results.", "structure": {"cell": {"a": 7.064}, "sites": [["Nd", "4a", 0, 0, 0], ["Ni", "16e", 0.6233, 0.6233, 0.6233], ["Cd", "4c", 0.25, 0.25, 0.25]], "relaxed_in": "r²SCAN", "starting_structure": "a calculated one from the Materials Project", "slab": {"atoms": 36, "thickness_A": 10.6, "surface_cell": {"a": 7.06, "b": 7.06, "gamma": 90.0}}}, "values": {"surface_energy_J_per_m2": 1.65, "work_function_eV": 2.95, "tensile_surface_stress_averaged_over_directions_N_per_m": 2.4, "outer_atoms_move_out_from_slab_middle_A": {"Nd": -0.14}}, "ground_state": {"method": "r²SCAN", "program": "our DFT code", "energy_above_hull_meV_per_atom": 2, "magnetic_order_without_4f_moments": "ferromagnetic"}, "notes_on_the_results": {"notes": ["Another cut of this face gives 1.75 J/m², as the mean of its two sides.", "Another cut of this face gives 1.67 J/m².", "The remaining notes are on the crystal's structure and ground state.", "DFT often gives a metal weak moments, outside its 4f shells, that the real one lacks, so this one's may not be real. In the real crystal, ordered 4f spins can induce such weak moments, and set their order."]}, "run_times": {"this_property": ["The learned potential PET-OMat, first guess at the structure, which DFT may not use (6 atoms): 7 s on 4 vCPUs (Intel Xeon).", "The learned potential PET-OMat, screening and relaxations of candidate slabs, 3 runs (at most 96 atoms): from 32 s (1 face) to 1.9 min (7 faces) on 16 vCPUs, summing to 3.1 min.", "Our DFT code, r²SCAN relaxation in a fixed cell, 7 runs (spin-polarised, cell with vacuum, 4 steps): from 45 s (18 atoms, 64 k-points) to 10 min (60 atoms, 20 k-points) on 16 vCPUs, summing to 25 min.", "Our DFT code, r²SCAN single point, 11 runs (spin-polarised): from 28 s (18 atoms, 121 k-points, cell with vacuum) to 13 min (60 atoms, 42 k-points, cell with vacuum) on 16 vCPUs, summing to 55 min.", "Our DFT code, r²SCAN single point, 2 runs (6 atoms, spin-polarised): 3.5 min (2,299 k-points) and 4.0 min (1,936 k-points) on 4 vCPUs (Intel Xeon).", "Together these used 23 vCPU-hours.", "These runs were for 7 cuts of its faces together."]}}